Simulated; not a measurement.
{"formula": "SrMnO3", "space_group": "C2/m", "property": "refractive index and optical absorption", "method": {"name": "r²SCAN+U by independent particles, moved to HSE06's gap, without excitons, local fields, phonons or spin–orbit coupling", "program": "dft", "known_error": "We have no test on magnets, and in our tests on 54 other crystals with direct gaps over 1.2 eV, it missed the refractive index measured below the gap by 3% on average."}, "notes": ["In a magnet one shift for all transitions is crude, and those within an ion's own shell, which colour many such crystals, are missing. Its magnetic order, with its orbitals, has less symmetry than the given structure, and so adds to any difference between polarisations. Domains, or warmth, would average that part out.", "The onsets share the error of HSE06's gap. In our tests on 44 magnetic insulators of 3d metals, HSE06 missed the measured gap, mostly an edge of absorption, by 0.7 eV on average, and was usually too wide.", "The remaining notes are on the crystal's structure and ground state.", "In our tests on oxides, the gap in r²SCAN with a U missed measured ones by 0.5 eV on average, and was about as often too wide as too narrow.", "r²SCAN+U can choose the wrong magnetic order, or give one to a crystal that really has none."], "values": {"refractive_index_at_long_wavelengths": 2.15, "electronic_permittivity": 4.64, "refractive_index_at_589_nm": 2.24, "refractive_index_at_589_nm_by_polarisation": {"nearly perpendicular to the bc plane": 2.12, "at 5° from b": 2.13, "along c": 2.44}, "birefringence_at_long_wavelengths": 0.269, "birefringence_at_589_nm": 0.316, "abbe_number": 19, "onset_of_direct_absorption_at_1_per_μm_eV": 4.18, "onset_above_band_gap_eV": 0.25, "onset_of_direct_absorption_at_10_per_μm_eV": 4.43, "direct_absorption_at_589_nm_per_μm": 0, "efficiency_of_an_ideal_solar_cell_0.5_μm_thick_by_direct_absorption_percent": 0.0}, "measured": ["Measured on SrMnO3 (cubic perovskite, Pm-3m): electronic permittivity 7.6 (ceramic, 300 K, infrared reflectivity above the phonon frequencies)."], "structure": {"cell": {"a": 9.588, "b": 5.455, "c": 4.857, "beta": 99.94}, "sites": [["Sr", "4i", 0.3324, 0, 0.2635], ["Mn", "2a", 0, 0, 0], ["Mn", "2c", 0, 0, 0.5], ["O", "4i", 0.1545, 0, 0.806], ["O", "8j", 0.0775, 0.2311, 0.2795]], "relaxed_in": "r²SCAN+U (U = 1.7 eV on Mn)", "starting_structure": "a calculated one from the Alexandria database"}, "ground_state": {"method": "r²SCAN+U", "program": "dft", "energy_above_hull_meV_per_atom": 44, "magnetic_order": "antiferromagnetic"}, "notes_on_the_results": {"notes": ["Every transition is moved up by 1.14 eV, which makes the least direct gap 3.96 eV, as in HSE06. The band gap in HSE06 is 3.93 eV, and without phonons nothing is absorbed between the two.", "The transition across r²SCAN+U's least direct gap is forbidden or nearly so: its Kane energy 2|p|²/m is under 0.01 eV. The first transition at that point whose mean Kane energy is 1 eV or more lies 2.02 eV higher.", "Some polarisation reaches 1 per μm at 4.13 eV, and at 4.32 eV all of them do, a spread of 0.19 eV. The first polarisation lies at 12° from c and the last at 19° from a, 81° apart.", "Up to 11 eV, the mean ε₂, smoothed by 0.1 eV, has peaks of 8.4 at 5.2 eV and 6.6 at 6.5 eV.", "The remaining notes are on the crystal's structure and ground state.", "The crystal lies 44 meV per atom above another structure of this formula, one from the Materials Project in space group C222_1."]}, "run_times": {"this_property": ["HSE06 single point with band energies (20 atoms, 32 k-points, bands at 5 k-points, spin-polarised): 92 s on 16 vCPUs (Intel Xeon).", "r²SCAN+U single point with independent-particle optics (20 atoms, 168 k-points, 84-point k-mesh for the optics, 182 bands, k·p interpolation between the k-points, spin-polarised): 58 s on 16 vCPUs (AMD EPYC).", "r²SCAN+U single point with independent-particle optics (20 atoms, 168 k-points, 1 k-point for the optics, 71 empty bands, spin-polarised): 1.8 min on 16 vCPUs (Intel Xeon).", "Together these used 68 vCPU-minutes."]}}